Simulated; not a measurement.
{"formula": "CsBe2TiF8", "space_group": "P-1", "property": "electric field gradients and quadrupole couplings", "method": {"name": "r²SCAN+U (U = 1.4 eV on Ti)", "program": "dft", "known_error": "In our tests on 74 crystals, none a known magnet or with a U, 83 quadrupole couplings lay typically 10% from the measured ones, but small ones can be far off, and in four salts with nearly degenerate d orbitals Fe's Mössbauer splittings were mostly 1.6 to 3 times too large."}, "notes": ["The gradients are for atoms at rest. Vzz is the tensor's principal value of largest size. A coupling is the size of eQVzz/h, for the isotope's tabulated quadrupole moment Q (Stone, IAEA, INDC(NDS)-0833, 2021). A site's number counts its element's sites in the structure's order.", "The gradients are those of the magnetic state, whose order, uneven filling of the orbitals or slight distortion can give a site a gradient or an asymmetry that the structure's symmetry forbids. Where it makes a site's atoms differ, the largest is given. An NQR line leaves out the hyperfine field of that order, which would split it.", "The remaining notes are on the crystal's structure and ground state.", "In our tests on five chlorides and bromides, the gap in r²SCAN with a U was up to 1.5 eV too narrow. We have tested no fluoride, whose gap may be several eV too narrow.", "r²SCAN+U can choose the wrong magnetic order, or give one to a crystal that really has none.", "A U can give moments to a compound with one d electron that really has none, as it does the metal SrVO₃, and VO₂, whose ions really pair.", "With a U, an order of the d orbitals can distort a crystal far more than it really does."], "caution": "The crystal's structure or ground state is in some doubt; see the notes after the results.", "values": {"sites": {"Cs": {"Vzz_1e21_V_per_m2": 10.0, "asymmetry": 0.06, "isotope": "133Cs", "quadrupole_coupling_size_MHz": 0.833, "highest_NQR_line_MHz": 0.178}, "Be": {"Vzz_1e21_V_per_m2": -0.39, "asymmetry": 0.21, "isotope": "9Be", "quadrupole_coupling_size_MHz": 0.503, "highest_NQR_line_MHz": 0.254}, "Ti": {"Vzz_1e21_V_per_m2": 9.16, "asymmetry": 0.11, "Vzz_axis": "at 37° to its shortest bond (to F)", "isotope": "49Ti", "quadrupole_coupling_size_MHz": 54.7, "highest_NQR_line_MHz": 11.7}, "F1": {"Vzz_1e21_V_per_m2": 8.24, "asymmetry": 0.23}, "F2": {"Vzz_1e21_V_per_m2": 8.3, "asymmetry": 0.18}, "F3": {"Vzz_1e21_V_per_m2": 5.37, "asymmetry": 0.01}, "F4": {"Vzz_1e21_V_per_m2": 8.39, "asymmetry": 0.3}}}, "structure": {"cell": {"a": 4.896, "b": 4.942, "c": 9.049, "alpha": 74.5, "beta": 89.98, "gamma": 60.84}, "sites": [["Cs", "1a", 0, 0, 0], ["Be", "2i", 0.2313, 0.5301, 0.7035], ["Ti", "1f", 0.5, 0, 0.5], ["F", "2i", 0.1079, 0.1589, 0.3595], ["F", "2i", 0.2492, 0.2627, 0.636], ["F", "2i", 0.2946, 0.4177, 0.8757], ["F", "2i", 0.4784, 0.6277, 0.6328]], "relaxed_in": "r²SCAN+U (U = 1.4 eV on Ti)", "starting_structure": "a calculated one from the Alexandria database"}, "ground_state": {"method": "r²SCAN+U", "program": "dft", "energy_above_hull_meV_per_atom": 11, "magnetic_order": "ferromagnetic", "kind_of_order_is_decided_in_this_method": false}, "notes_on_the_results": {"notes": ["The remaining notes are on the crystal's structure and ground state.", "The crystal's relaxation began in space group R-3 with 12 atoms in the primitive cell, and didn't keep that symmetry.", "The magnetic order is undecided, since the lowest states are too close to rank with confidence.", "The electrons with a U may settle in several states, and this is the lowest that a search found in this cell."]}, "run_times": {"this_property": ["r²SCAN+U single point with electric field gradients (12 atoms, 224 k-points, spin-polarised): 38 s on 16 vCPUs (Intel Xeon)."]}}